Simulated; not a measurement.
{"fragment": "Mo(HCl)NCl3", "formula": "MoHNCl4", "face": "β-Mo₂N(001)", "about": "Part of a network of reactions for the thermal atomic layer deposition of Mo2N on itself. The slab was cut from the crystal at rev-vdW-DF2's lattice (a = 4.244, c = 7.987 Å), and is 10.3 Å thick, with its lowest 67% of atoms held and Mo and N outermost. In rev-vdW-DF2 it had the lowest surface energy of 12 endings with the film's own formula, of 8 low-index faces that aren't polar, each in its smallest cell. In rev-vdW-DF2's tests of this slab with Cl, CO and an adatom, a finer k-mesh than the energies' moved an energy of adsorption by up to 0.03 eV (1.3%), a wider cell (where the site was the same) by 0.01 eV (0.4%), and more held layers by 0.01 eV (0.6%), where the percentages are of those energies' mean size. In rev-vdW-DF2 3.5% of the bulk crystal's phonon modes are imaginary, down to 125i cm⁻¹, so it may distort, though this slab didn't. By that functional's static energies this ending would take up more N wherever the film is stable, so a lone fragment here binds to a face that would probably be partly covered. Vibrations are taken on a rigid slab, so by the reduced mass the stretch of a bond to one of its N, other than H's, can be a quarter or more too low. The film is taken to be this form of the crystal, though it may grow in another, or be amorphous.", "method": "Plane-wave PAW DFT. rev-vdW-DF2 made the structures and vibrations, from starts that learned potentials proposed, and r²SCAN+rVV10, optB88-vdW and RPBE are single points on those structures. optB88-vdW is close kin to rev-vdW-DF2, so their agreement shows little, and RPBE has no dispersion, so it binds large fragments too weakly. A star marks what is adsorbed. Each fragment is alone in its cell on a clean face, where a film that grows is crowded and rough. Energies are electronic, with no zero-point energy unless they say so. The slab is Mo72N36, with its lowest 72 atoms held, in a cell of 1.08 nm² by 27.5 Å, with a dipole correction. Its k-mesh is 2×2 shifted for structures and 3×3 shifted for energies, which are extrapolated from a Gaussian smearing of 0.2 eV. Each energy had a search for lower electronic states. rev-vdW-DF2's also tested for a magnet, and the other methods have spin only where it found one. Free molecules and solids were relaxed in rev-vdW-DF2 too, in cells and meshes of their own, and each method has one cutoff for them and the slab. Atoms count as bonded within 1.22 times the sum of their covalent radii plus 0.1 Å, and hollows of different stacking aren't told apart. Wavenumbers are with the slab held still, so by the reduced mass the stretch of a bond to one of its atoms is too low, by up to about half where that atom is much the lighter.", "search": "The learned potential PET-MAD relaxed 112 starts, which were made by docking it at random sites. It then tried 96 changes to the lowest. Another learned potential relaxed 144 more starts. DFT relaxed 6 of the proposed structures. Its state came from none of those searches' starts, but from a second search or a saddle's descent.", "known_errors": ["Against 9 binding energies of H, O and small molecules on Ru, Rh and Ir, derived from measurements, the mean absolute error was 0.33 eV (29% of the mean size) in rev-vdW-DF2, 0.49 (43%) in r²SCAN+rVV10, 0.33 (29%) in optB88-vdW and 0.29 (25%) in RPBE. In rev-vdW-DF2, all of them were too strong. RPBE's error is mostly that of NH₃ and two alkanes, which it binds too weakly or not at all. In rev-vdW-DF2, 7 differences between them of over 0.2 eV (0.61 on average) were 25% off, and 100% had the right sign. So rev-vdW-DF2 missed our pass mark (0.2 eV and 25%, with differences under 50% off and 85% right in sign). Trends between faces are barely tested. No measured case had a halogen, a precursor or a large ligand, or was on Mo or a compound.", "In all 26 whole reactions that were checked against tabulated enthalpies (of metal halides, carbonyls and RuO₄), all four methods put the way from the gaseous precursor to the film too far uphill, by a mean 1.6 to 1.9 eV a molecule (47% to 57% of the mean size). Their spread doesn't show this error, and how it's shared among the steps is unknown.", "A random 75 early fragments were searched again, about three times as hard and from another seed. In rev-vdW-DF2 that found a state over 0.1 eV lower (3% of a mean formation energy) in 6 of them, by at most 0.8 eV. The larger ones among them had had about 50 to 65 starts on PET-MAD, where later ones have 112."], "first_starts_that_became_something_else_on_PET-MAD": {"MoNCl3* + Cl* + H*": 23, "Mo(HCl)NCl2* + Cl*": 18, "MoNCl4* + H*": 18, "MoNCl2* + 2 Cl* + H*": 16, "others": 28}, "formation_energy_eV": {"reaction": "Mo(solid) + 4 HCl(g) + NH3(g) → Mo(HCl)NCl3* + 3 H2(g)", "rev-vdW-DF2": -5.12, "r²SCAN+rVV10": -5.58, "optB88-vdW": -5.48, "RPBE": -3.14, "range": "2.44 eV, 51% of their mean size (0.46 eV without RPBE)", "signs": "agree"}, "in_rev-vdW-DF2": {"bonded": "Mo to 4 Mo; Cl to 1 Mo (×3); N to 1 Mo", "bonds_to_the_slab_Å": {"Mo1–Mo(s)": [2.75, 2.96, 2.97, 3.06], "Cl4–Mo(s)": [2.49], "Cl5–Mo(s)": [2.45], "Cl6–Mo(s)": [2.45], "N7–Mo(s)": [2.06]}, "own_bonds_Å": {"Mo1–Cl2": 2.85, "Cl2–H3": 1.3, "Mo1–Cl4": 2.75, "Mo1–Cl5": 2.44, "Mo1–Cl6": 2.44, "Mo1–N7": 1.74}, "bader_charge_e": -1.35, "bader_charges_e": {"Mo1": 1.29, "Cl2": -0.27, "H3": 0.32, "Cl4": -0.64, "Cl5": -0.55, "Cl6": -0.55, "N7": -0.94}, "work_function_eV": {"clean": 4.15, "with_it": 4.3}, "d_band_centre_of_the_bonded_atoms_when_clean_eV": -0.3, "largest_move_of_a_slab_atom_Å": 0.13, "wavenumbers_cm-1": "41 54 85 86 101 101 136 137 153 171 204 223 226 228 276 289 299 336 443 838 2704", "poses_and_their_eV_above_it_on_the_structures_mesh": [["Mo to 4 Mo; Cl to 1 Mo (×3); N to 1 Mo", 0.0], ["Mo to 3 Mo; Cl to 2 Mo; Cl to 1 Mo (×2); N to 2 Mo", 0.33]], "structure_Å": "Mo1 0.00 0.00 1.86; Cl2 -0.17 0.19 4.70; H3 -1.07 1.11 4.45; Cl4 -1.92 1.93 2.25; Cl5 1.55 1.86 2.18; Cl6 -1.88 -1.52 2.19; N7 1.22 -1.23 1.89; Mo(s) 1.34 1.59 -0.25; Mo(s) -1.61 -1.34 -0.24; Mo(s) -1.60 1.60 -0.20; Mo(s) 1.31 -1.33 -0.16"}, "doubts": ["Some of these results are doubtful; see the notes after them."], "notes_on_the_results": {"doubts": ["In DFT 4 of its 6 starts didn't stay whole, and the lowest of those became Mo(NH)Cl4*, so this minimum may be a high and short-lived one, whose energy is no guide to how strongly the face binds it."]}, "run_times": ["a search for a fragment's poses with the learned potential PET-MAD (115 atoms): 858 s on 16 vCPUs (AMD EPYC).", "relaxations with a learned potential, and not DFT (115 atoms): 34 s on one shared H100.", "rev-vdW-DF2 relaxation of a slab, 7 runs (108 to 115 atoms): 56 to 1,324 s each on 16 vCPUs (AMD EPYC, Intel Xeon).", "rev-vdW-DF2 single point on a slab, with a search for lower electronic states, 3 runs (108 to 115 atoms): 31 to 1,487 s each on 16 vCPUs (AMD EPYC, Intel Xeon).", "r²SCAN+rVV10 single point on a slab, with a search for lower electronic states, 2 runs (108 to 115 atoms): 227 to 343 s each on 16 vCPUs (AMD EPYC).", "optB88-vdW single point on a slab, with a search for lower electronic states, 2 runs (108 to 115 atoms): 95 to 142 s each on 16 vCPUs (AMD EPYC, Intel Xeon).", "RPBE single point on a slab, with a search for lower electronic states, 2 runs (108 to 115 atoms): 62 to 122 s each on 16 vCPUs (AMD EPYC, Intel Xeon).", "rev-vdW-DF2 force constants of an adsorbate by finite differences in the DFT code, 2 runs (115 atoms): 585 to 597 s each on 16 vCPUs (AMD EPYC, Intel Xeon)."]}